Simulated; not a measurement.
{"formula": "RaSeS2", "space_group": "P-42_1m", "property": "spin–orbit splittings at the band edges", "method": {"name": "r²SCAN with spin–orbit coupling", "program": "dft", "known_error": "In our tests on 11 semiconductors with no atom heavier than tellurium, r²SCAN's split-off energies were typically 5% under the measured ones (in Carrier and Wei, arXiv:cond-mat/0403409), while its gaps are usually too narrow, and its spin splittings have had only one test against measurement (Sakano et al., arXiv:1205.3005)."}, "notes": ["The bands, and so the gap, were made self-consistent with spin–orbit coupling, with no atom moved.", "The remaining notes are on the crystal's structure and ground state.", "Nearly all the compounds of Ra from which the hull is built are copies of like elements' compounds, so a missing competing phase is likelier than usual.", "The gap in r²SCAN+rVV10 is typically 20 to 30% too narrow, by our tests."], "values": {"r²SCAN_gap_without_the_coupling_eV": 1.65, "r²SCAN_gap_with_the_coupling_eV": 1.61, "valence_top_at": "Γ", "conduction_bottom_at": "Γ", "valence_spin_splitting_meV": 0, "valence_spin_splitting_coefficient_α_eV_Å": "under 0.05", "conduction_spin_splitting_meV": 1, "conduction_spin_splitting_coefficient_α_eV_Å": 0.09}, "structure": {"cell": {"a": 7.181, "c": 4.197}, "sites": [["Ra", "2a", 0, 0, 0], ["Se", "2c", 0, 0.5, 0.1887], ["S", "4e", 0.1822, 0.6822, 0.4856]], "relaxed_in": "r²SCAN+rVV10", "starting_structure": "a guess, made by putting other elements into another crystal's structure, with its cell estimated from like compounds, by learned potentials and a fit to DFT's volumes"}, "ground_state": {"method": "r²SCAN+rVV10", "program": "dft", "energy_above_hull_meV_per_atom": 0, "magnetic_order": "none"}, "notes_on_the_results": {"notes": ["Without the coupling, neither edge is a threefold level that lies clear of the other bands, so no split-off energy is given.", "Spins at the valence edge: the band's two branches lie within 1 meV of each other. Near Γ they have no splitting that is linear in k, or one with a coefficient under 0.05 eV Å.", "Spins at the conduction edge: the band's two branches lie 1.2 meV apart. The edge lies 0.006 Å⁻¹ from Γ, where time reversal makes them meet, and under 1 meV lower than the band there. Near Γ they part by 2αk, with a linear coefficient α of 0.09 eV Å across [0 0 1] and next to nothing along it. The spins turn the opposite way to k as k goes round the point, in Dresselhaus's pattern. Their component along any one axis makes up at most 50% of their squared length, with each direction of k weighted by its splitting squared. Rashba's pattern makes up 0% of the spins' squared length, with the same weights."]}, "run_times": {"this_property": ["r²SCAN single point, 2 runs (8 atoms): 6 s (48 k-points) and 17 s (180 k-points) on 4 vCPUs.", "r²SCAN single point with band energies, 2 runs (8 atoms, 48 k-points): 7 s (bands at 3 k-points) and 31 s (bands at 47 k-points) on 4 vCPUs.", "r²SCAN+SOC single point with band energies (8 atoms, 48 k-points, with a search for the band edges over many further k-points): 2.1 min on 16 vCPUs (Intel Xeon).", "Together these used 37 vCPU-minutes."]}}